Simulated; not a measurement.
{"formula": "Ge", "space_group": "Fd-3m", "property": "the elastic constants, and the bulk, shear and Young's moduli", "method": {"name": "small strains, starting from the crystal as relaxed in revTPSS", "program": "VASP 6.6.1", "run_in": "revTPSS", "as_run": ["VASP strained the relaxed crystal, in revTPSS."], "in_general": "The cell is strained slightly along each independent direction, its atoms are relaxed, and the elastic constants are read from the stresses, in the ground state's own method and magnetic order. The moduli are Hill's means for a dense polycrystal at 0 K. They say how a perfect crystal gives at first, and nothing of when it yields or breaks. Our DFT code, VASP or ABINIT gives the forces and stresses, and our own scripts fit the constants to them. Outside our DFT code they also relax the atoms, and they correct VASP's stress for its cutoff."}, "notes": ["VASP strained the relaxed crystal, in revTPSS."], "structure": {"origin_choice": 2, "cell": {"a": 5.677}, "sites": [["Ge", "8a", 0.125, 0.125, 0.125]], "relaxed_in": "revTPSS", "starting_structure": "a measured one from the Crystallography Open Database"}, "values": {"bulk_modulus_in_GPa": 68, "shear_modulus_in_GPa": 49, "Young's_modulus_in_GPa": 118}, "notes_on_the_results": {"notes": ["Elastic constants in GPa (atoms relaxed under strains of about 1%): C₁₁ = 115, C₁₂ = 43.8, C₄₄ = 60.5.", "A polycrystal, by Hill's mean: bulk modulus 67.7 GPa, shear modulus 49.0 GPa, Young's modulus 118 GPa, Poisson's ratio 0.21."]}, "run_times": {"this_calculation": ["The learned potential PET-OMat, finite-difference Hessian to precondition DFT's relaxation, 2 runs (2 atoms): 11 to 13 s each on 4 vCPUs (Intel Xeon).", "VASP, revTPSS relaxation in a fixed cell for the elastic constants, 2 runs (2 atoms, 20×20×20 k-mesh, 2 steps): 4.1 to 4.5 min each on 16 vCPUs (Intel Xeon).", "Together these used 2.3 vCPU-hours."]}}